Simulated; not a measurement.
{"formula": "Ag3Sn", "space_group": "Imm2", "property": "Bader charges", "method": {"name": "r²SCAN, with Bader's analysis of the density", "program": "our DFT code", "known_error": "In our tests on over 100 crystals, our DFT code's and VASP's mean charges of an element differed by 0.01 e in the median, and by about 0.3 e at most, in perchlorates, where our DFT code's match a calculation with all the electrons."}, "notes": ["A Bader charge is not an oxidation state: in a salt it's usually smaller, and in an alloy it also counts how the atoms share the space.", "Our own script averages the atoms' charges, and gives any maximum of the density on a bond between two like atoms of a non-metal or metalloid to those atoms.", "Electrons between the atoms, as in an electride, count as an atom's unless the density has a maximum there.", "The values leave out spin–orbit coupling.", "The remaining notes are on the crystal's structure and ground state.", "r²SCAN puts grey tin, the reference for Sn, about 0.1 eV per atom too far below white tin, the metal (against the real difference in Mehl et al., arXiv:2010.07168). So a metal's formation energy can be about 0.1 eV too high for each Sn atom, as our fit to measured intermetallics also finds, with a wide scatter. That changes its energy above the hull only where elemental Sn is a competing phase."], "caution": "The crystal's structure or ground state is in some doubt; see the notes after the results.", "structure": {"cell": {"a": 3.149, "b": 9.442, "c": 5.113}, "sites": [["Ag", "2a", 0, 0, 0], ["Ag", "4d", 0, 0.2545, 0.3347], ["Sn", "2b", 0, 0.5, 0.9918]], "relaxed_in": "r²SCAN", "starting_structure": "a calculated one from the Alexandria database"}, "values": {"mean_charges_e": {"Ag": -0.08, "Sn": 0.24}, "mean_basin_volumes_Å3": {"Ag": 18.4, "Sn": 20.7}}, "ground_state": {"method": "r²SCAN", "program": "our DFT code", "energy_above_hull_meV_per_atom": 61, "magnetic_order": "none"}, "notes_on_the_results": {"notes": ["The remaining notes are on the crystal's structure and ground state.", "Another structure of this formula, one built by analogy in space group Cmcm, lies 43 meV per atom below the crystal.", "Another structure of this formula, a measured one (COD 9011118) in space group Pmmn, lies 41 meV per atom below the crystal."]}, "run_times": {"this_property": ["Our DFT code, r²SCAN single point with Bader charges (4 atoms, 3,000 k-points): 40 s on 4 vCPUs (AMD EPYC)."]}}